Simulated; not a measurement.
{"formula": "Bi2S3", "space_group": "Pnma", "property": "relaxed structure and ground state", "method": {"name": "r²SCAN+D3", "program": "dft", "in_general": "The crystal is relaxed with density functional theory in a plane-wave PAW code, using r²SCAN+D3, with spin. That is r²SCAN, a meta-GGA functional, with the D3(BJ) correction for dispersion forces. DFT starts from a learned potential's guess (PET-MAD or PET-OMat) where that lies near the starting structure, and from the starting structure too where the guess goes far. A few collinear magnetic orders are tried wherever a moment survives, and the relaxation keeps the starting symmetry unless such an order lowers it. All this is at 0 K, for perfectly ordered crystals, without zero-point energy, spin–orbit coupling or a Hubbard U. D3 adds an attraction between pairs of atoms, whose strength goes by their elements and their numbers of neighbours. It is used with Becke–Johnson damping and without its three-body term. D4 has one, but its pair terms differ too, since they depend on charges and have other fitted numbers. In the binding between layers, chains or molecules, that difference outweighed the triples in about half of 38 crystals that we compared. For some elements the pairs' strength can change abruptly with the number of neighbours, which put steps of up to 75 meV per atom in the energies of their measured crystals as we scaled the cells. Such steps turned up with Cr, Mn, Fe, Co, Ni, Ge, Mo, Tc, Ru, Pd, In, Sn, W, Re, Tl and Pb, though seldom with some of them.", "caveats": ["Spin–orbit coupling, which is left out, may narrow or close this gap. In our tests on 266 insulators with bismuth, pooled over methods from PBE and r²SCAN to hybrids and G₀W₀, it took 0.45 eV off the gap in the median, and up to 1.7."]}, "values": {"volume_Å3_per_atom": 25.05, "density_g_per_cm3": 6.82, "formation_energy_eV_per_atom": -0.455, "band_gap_eV": 1.64, "least_direct_gap_eV": 1.68, "magnetic_order": "none"}, "structure": {"cell": {"a": 11.359, "b": 3.984, "c": 11.071}, "sites": [["Bi", "4c", 0.0137, 0.25, 0.1743], ["Bi", "4c", 0.3395, 0.25, 0.9672], ["S", "4c", 0.049, 0.25, 0.6285], ["S", "4c", 0.214, 0.25, 0.3069], ["S", "4c", 0.3785, 0.25, 0.5572]], "relaxed_in": "r²SCAN+D3", "starting_structure": "a measured one from the Crystallography Open Database", "before_relaxation": {"space_group": "Pnma", "cell": {"a": 11.354, "b": 3.991, "c": 11.188}, "sites": [["Bi", "4c", 0.0167, 0.25, 0.1744], ["Bi", "4c", 0.3408, 0.25, 0.9659], ["S", "4c", 0.0492, 0.25, 0.6287], ["S", "4c", 0.2171, 0.25, 0.308], ["S", "4c", 0.3752, 0.25, 0.5575]]}}, "measured": ["Measured at an unlisted temperature: a = 11.354 Å, b = 3.991 Å and c = 11.188 Å (Kyono and Kimata, American Mineralogist 89, 932, 2004; COD 9003474). The relaxed volume is 1.2% smaller. In the measured cell, the relaxed fractional coordinates put every atom within 0.04 Å of its measured place."], "notes_on_the_results": {"notes": ["Relaxed Bi₂S₃: space group Pnma, 20 atoms in the primitive cell, 25.05 Å³ per atom, 6.82 g/cm³", "Neighbours: Bi1 has 7 S (6 at 2.67 to 3.04 and 1 at 3.41 Å). Bi2 has 7 S (5 at 2.61 to 2.96 and 2 at 3.33 Å). S1 has 5 Bi (1 at 2.61, 2 at 2.96 and 2 at 3.04 Å). S2 has 4 Bi (1 at 2.71, 2 at 2.74 and 1 at 3.41 Å). S3 has 5 Bi (2 at 2.67, 1 at 2.99 and 2 at 3.33 Å). The shortest Bi–Bi distance is 3.98 Å.", "The strongest bonds, judged by their lengths, form layers, and the shortest contact between those is Bi–S at 3.33 Å.", "Formation energy: −0.455 eV per atom, from rhombohedral Bi (space group R-3m) and orthorhombic S₈ (space group Fddd).", "Magnetism: no moments survive from a start with parallel spins.", "Band gap (r²SCAN+D3): 1.64 eV, indirect, from a point near k = (0.33, 0, 0) to a point near k = (0, 0, 0.11). At their nearest, the two edges' k-points lie 0.19 Å⁻¹ apart. The least direct gap is 1.68 eV, at a point near k = (0, 0, 0.18). Spin–orbit coupling, which is left out, may narrow or close this gap. In our tests on 266 insulators with bismuth, pooled over methods from PBE and r²SCAN to hybrids and G₀W₀, it took 0.45 eV off the gap in the median, and up to 1.7. Here k is in the reciprocal axes of the conventional cell."]}, "run_times": {"this_calculation": ["r²SCAN+D3 single point (20 atoms, 20 k-points, spin-polarised): 2.0 min on 4 vCPUs (Intel Xeon).", "r²SCAN+D3 relaxation, 2 runs (20 atoms): 17 s (90 k-points, 2 steps) and 31 s (20 k-points, 8 steps) on 16 vCPUs (Intel Xeon).", "r²SCAN+D3 single point with band energies, 3 runs (20 atoms, 20 k-points): from 10 s (bands at 29 k-points) to 33 s (bands at 44 k-points) on 16 vCPUs (Intel Xeon), summing to 62 s.", "r²SCAN+D3 single point with band energies, 2 runs (20 atoms, 20 k-points, bands at 10 k-points): 20 s each on 4 vCPUs (Intel Xeon).", "s-dftd3, D3 dispersion energies at several volumes (20 atoms): 1 s on 4 vCPUs (AMD EPYC).", "Together these used 40 vCPU-minutes."]}}